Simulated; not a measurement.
{"formula": "AgIn2SbTe2", "space_group": "Cmc2_1", "property": "orbital make-up of the electronic states", "method": {"name": "r²SCAN+rVV10, with Löwdin's projections of the states", "program": "our DFT code", "known_error": "In our tests on 61 crystals, our DFT code and VASP agreed within 0.05 eV on a centre and 1 point on a share nine times in ten, but another choice of orbitals often changes a share by 10 to 60% of itself, and typically moves a centre by 0.1 eV, or by 0.3 for an early metal's d and 0.7 for a metal's p."}, "notes": ["Our DFT code projects the states on free atoms' orbitals, made orthogonal by Löwdin's method, and our own script averages over energy, so counts and shares are approximate.", "A shell's centre is the mean energy of the middle 80% of its filled states, over all its element's atoms, and its marks are the means around their 10% and 90% points. Its count includes its share of the bonds, so a formally empty shell has one too.", "Energies are from the valence-band top, and states are counted down to −12 eV, or −17 for In 5s, In 5p, Sb 5s, Sb 5p, Te 5s and Te 5p. A shell may have gaps between its marks, so its centre is a mean and needn't be a level. Weight in a distant band can pull a mark far out, and the centre too.", "The shares of the highest filled and the lowest empty state are means over any states that are degenerate with them. Those within 0.3 eV can differ, since a flatter band nearby can outweigh that state.", "The rest of the states lies in shells that aren't named, such as most elements' outer s, or in no orbital, as between the atoms. Most metals' empty p shells aren't projected on, so their neighbours' counts and shares take in part of that weight.", "These states are calculated without spin–orbit coupling, which would split In 5p, Sb 5p and Te 5p.", "The remaining notes are on the crystal's structure and ground state.", "r²SCAN+rVV10 puts Cu's and Ag's filled d levels too high, so such a compound's gap is typically 0.6 to 1.1 eV too narrow, and can close."], "caution": "Some of these results are doubtful; see the notes after them.", "structure": {"cell": {"a": 13.727, "b": 7.895, "c": 7.571}, "sites": [["Ag", "4a", 0, 0.1789, 0], ["In", "8b", 0.154, 0.3202, 0.4859], ["Sb", "4a", 0, 0.1376, 0.3532], ["Te", "8b", 0.168, 0.3369, 0.8666]], "relaxed_in": "r²SCAN+rVV10", "starting_structure": "a calculated one from the Alexandria database"}, "values": {"filled_shells": {"Ag 4d": {"electrons_per_atom": 9.9, "centre_eV": -4.31, "lower_mark_eV": -4.8, "upper_mark_eV": -2.8}, "In 5s": {"electrons_per_atom": 1.2, "centre_eV": -6.19, "lower_mark_eV": -10.9, "upper_mark_eV": -2.9}, "In 5p": {"electrons_per_atom": 1.7, "centre_eV": null, "lower_mark_eV": null, "upper_mark_eV": -1.6}, "Sb 5s": {"electrons_per_atom": 1.6, "centre_eV": -9.13, "lower_mark_eV": -9.7, "upper_mark_eV": -3.7}, "Sb 5p": {"electrons_per_atom": 3.7, "centre_eV": -2.31, "lower_mark_eV": -5.3, "upper_mark_eV": -0.5}, "Te 5s": {"electrons_per_atom": 1.7, "centre_eV": -11.83, "lower_mark_eV": -12.4, "upper_mark_eV": -8.9}, "Te 5p": {"electrons_per_atom": 4.4, "centre_eV": -3.3, "lower_mark_eV": -5.9, "upper_mark_eV": -1.4}}, "shares_within_0.3_eV_of_the_valence_band_top_percent": {"Sb 5p": 57, "Te 5p": 17, "Ag 4d": 10, "In 5p": 7, "In 5s": 2, "Sb 5s": 1, "Te 5s": 1, "the rest": 6}, "shares_within_0.3_eV_of_the_conduction_band_bottom_percent": {"Sb 5p": 30, "In 5s": 19, "Te 5p": 13, "Te 5s": 10, "In 5p": 8, "Ag 4d": 3, "Sb 5s": 3, "the rest": 14}, "shares_of_the_highest_filled_state_percent": {"Sb 5p": 68, "Te 5p": 12, "Ag 4d": 10, "In 5p": 2, "In 5s": 1, "Sb 5s": 1, "the rest": 7}, "shares_of_the_lowest_empty_state_percent": {"Sb 5p": 39, "In 5s": 14, "Te 5s": 10, "Te 5p": 7, "In 5p": 6, "Ag 4d": 4, "Sb 5s": 2, "the rest": 17}}, "ground_state": {"method": "r²SCAN+rVV10", "program": "our DFT code", "energy_above_hull_meV_per_atom": 85, "magnetic_order": "none"}, "notes_on_the_results": {"notes": ["Part of In 5p lies far down, among the s bands, which pull its lower mark down to −11.5 eV, and can pull its centre too, which comes out at −4.59 eV, so neither is given as a value.", "At the conduction-band bottom the band is so light that few k-points lie near it, so the shares within 0.3 eV of it may be off by 10 points."]}, "run_times": {"this_property": ["Our DFT code, r²SCAN+rVV10 single point with density of states (12 atoms, 100 k-points, 8×8×8 k-mesh for the density of states): 54 s on 16 vCPUs (AMD EPYC)."]}}